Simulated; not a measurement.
{"formula": "TiNi", "space_group": "I4/mmm", "property": "relaxed structure and formation energy", "method": {"name": "r²SCAN", "program": "dft", "known_error": "On alloys and other crystals with few anions or none in our tests, it missed measured formation enthalpies by 0.05 eV per atom and volumes by 1.5% on average. Its competing phases and elements may have used one too. Put on one zero, their energies agreed within 0.13 meV per atom in nine of ten, but about one magnetic run in fifty ended in another state."}, "notes": ["A learned potential took the relaxation's first steps, and DFT finished it. No distortion of lower symmetry was looked for, except any that an order of spins or orbitals brings, so the crystal may be unstable against one.", "The hull is built from a list of measured and predicted phases of these elements, in the same method. Most of those were relaxed by a learned potential and then loosely by DFT, which in a few left the potential's cell as it was.", "In our tests the cohesive energies of 22 transition metals missed by 0.4 eV per atom on average, and a compound carries its elements' errors in proportion.", "The states at the Fermi level are averaged over about 0.1 eV.", "A label such as Ti1 counts that element's sites, in the structure's order.", "The formation energy is relative to ω-Ti (lower in r²SCAN than its usual form) and ferromagnetic fcc Ni.", "r²SCAN can give a metal moments that are too large, or that the real one lacks, and can choose the wrong order."], "values": {"formation_energy_eV_per_atom": -0.352, "energy_above_hull_meV_per_atom": 47, "cohesive_energy_eV_per_atom": 5.02, "band_gap_eV": 0.0, "states_at_fermi_level_per_eV_per_atom": 1.02, "unenhanced_sommerfeld_coefficient_mJ_per_K2_per_mol_of_atoms": 2.4, "density_g_per_cm3": 6.6, "volume_Å3_per_atom": 13.4, "magnetic_order": "antiferromagnetic", "kind_of_order_is_decided_in_this_method": true, "net_moment_μB_per_formula_unit": 0.0, "dimensions_of_bonding": 3, "is_polar": false, "nearest_neighbours_Å": {"Ti–Ni": 2.44, "Ti–Ti": 2.64}, "neighbours": {"Ti1": "6 Ti (2 at 2.64 and 4 at 3.05 Å) and 8 Ni at 2.82 Å", "Ti2": "8 Ni at 2.44 Å and 6 Ti (4 at 3.05 and 2 at 3.13 Å)", "Ti3": "8 Ni at 2.64 Å and 6 Ti (2 at 2.89 and 4 at 3.05 Å)", "Ti4": "8 Ni at 2.57 Å and 6 Ti (2 at 2.89 and 4 at 3.06 Å)", "Ti5": "8 Ni (4 at 2.52 and 4 at 2.64 Å) and 6 Ti (1 at 2.64, 4 at 3.06 and 1 at 3.13 Å)", "Ni": "8 Ti at 2.44 to 2.82 Å and 4 Ni (2 at 2.72, 1 at 2.80 and 1 at 3.01 Å)"}, "lowest_mixture_of_other_formulas": [{"formula": "Ti7Ni6", "space_group": "R-3m", "share_of_atoms": 0.696, "formation_energy_eV_per_atom": -0.349, "structure_is_from": "OQMD"}, {"formula": "Ti7Ni10", "space_group": "Cmce", "share_of_atoms": 0.304, "formation_energy_eV_per_atom": -0.412, "structure_is_by_analogy": true}], "energy_above_that_mixture_meV_per_atom": 16}, "measured": ["Measured on NiTi (austenite, Pm-3m): band gap 0 eV (metallic, no gap).", "Measured on NiTi (phase not stated): density 6450 kg/m³.", "Measured on NiTi (phase not stated): density 6.45 g/cm³ (near-equiatomic alloy).", "Measured on NiTi (phase not stated): density 6.45 g/cm³ (55-Nitinol, near-equiatomic).", "Measured on NiTi (phase not stated): formation enthalpy -66.53 kJ/mol (298 K).", "Measured on NiTi (CsCl type, Pm-3m): formation enthalpy -15.9 kcal/mol (298 K).", "Measured on NiTi (phase not stated): formation enthalpy -16.05 kcal/mol, or -0.348 eV/atom (298 K).", "Measured on TiNi (P21/m): volume 13.64 Å³/atom (diffraction).", "Measured on TiNi (P21/m): volume 13.73 Å³/atom (diffraction)."], "structure": {"cell": {"a": 6.094, "c": 11.546}, "sites": [["Ti", "2a", 0, 0, 0], ["Ti", "2b", 0, 0, 0.5], ["Ti", "4c", 0, 0.5, 0], ["Ti", "4d", 0, 0.5, 0.25], ["Ti", "4e", 0, 0, 0.229], ["Ni", "16m", 0.2231, 0.2231, 0.3695]], "relaxed_in": "r²SCAN", "before_relaxation": {"source": "a calculated one from the Materials Project", "space_group": "I4/mmm", "cell": {"a": 6.114, "c": 11.47}, "sites": [["Ti", "2a", 0, 0, 0], ["Ti", "2b", 0, 0, 0.5], ["Ti", "4c", 0, 0.5, 0], ["Ti", "4d", 0, 0.5, 0.25], ["Ti", "4e", 0, 0, 0.229], ["Ni", "16m", 0.2237, 0.2237, 0.3707]]}}, "notes_on_the_results": {"notes": ["The crystal lies 47 meV per atom above another structure of this formula, one from the Materials Project in space group P2_1/m. That structure has a formation energy of −0.400 eV per atom and 13.5 Å³ per atom, and is listed with 12 atoms in its primitive cell. On its own mesh of k-points, that structure's gap is zero in r²SCAN."]}, "run_times": {"relaxation_and_ground_state": ["r²SCAN single point, 10 runs: from 12 s (16 atoms, 200 k-points, light settings) to 2.1 min (32 atoms, 216 k-points, spin-polarised) on 4 vCPUs, summing to 10 min.", "r²SCAN single point (64 atoms, 128 k-points, spin-polarised, light settings): 2.8 min on 16 vCPUs (AMD EPYC).", "r²SCAN relaxation (16 atoms, 200 k-points, spin-polarised, 7 steps): 19 s on 16 vCPUs (AMD EPYC).", "r²SCAN single point with band energies (32 atoms, 216 k-points, bands at 78 k-points, spin-polarised): 5 s on one H100 GPU.", "Together these used 91 vCPU-minutes and 5 s of an H100."]}}